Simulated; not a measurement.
{"material": "amorphous Be₀.₆La₀.₄O₁.₀₃N₀.₁₁ on GaN", "family": "amorphous insulators on GaN and silicon carbide", "design": {"channel": "GaN", "host": "Be", "guest": "La", "share": 0.4, "nitrogen": 0.1}, "what": "one cell of amorphous Be₀.₆La₀.₄O₁.₀₃N₀.₁₁", "formula": "Be33La22N6O57", "method": "Quenched from the melt with the learned potential PET-MAD, which also gave the vibrations, and relaxed with its cell in r²SCAN (our DFT code). The gap with vibrations is from one snapshot, so its difference from the gap at rest is noisy. A gap is at Γ. It passes over one filled level for every 20 anions, and up to as many empty ones that are spread over fewer than ten atoms. The optical permittivity is from r²SCAN in VASP.", "check_against_measurements": {"summary": "Barriers for holes were compared with 18 photoemission values from three groups, mostly of simple oxides on GaN. A change of insulator within one group's values was 0.63 eV off, against 1.03 eV for predicting no change, but among the metal oxides alone it was hardly better than predicting no change. Barriers for electrons failed the same check (1.6 eV off, no better than no change), and oxynitrides, the interface's own dipole and the other properties are unchecked.", "properties": {"barrier for holes": {"bar": "missed, with an error in a change of 0.63 eV, where 0.5 was allowed and predicting no change gives 1.03", "least_change_taken_as_resolved": "0.65 eV"}}, "failed": {"barrier for electrons": "an error in a change of 1.63 eV, against a bar of 0.50 and 1.60 for predicting no change"}}, "known_limit": "Against 12 measured cases on GaN and SiC, ten of this method's conduction edges were within about 0.8 eV, as often high as low. MgO's was about 3 eV too low, and that of an oxide of Al and Ti 1.5 eV too high. So a change in the barrier for electrons between insulators was no better than predicting none.", "caveats": ["By our own rule, a cell is partly crystallised if its cations' strongest Bragg peak is over half a perfect crystal's. Glassy ones have 0.15 to 0.4 of it, and some lie between.", "The hybrid's gaps of these glasses can miss those of real films by about 2 eV either way. Silica's is 9.9 eV against a measured 8.9 (Afanas'ev and Stesmans, 2000), and MgO's barriers on GaN are 2.3 eV for holes and 0.1 for electrons, against a measured 1.2 and 2.8 (Supardan and colleagues, 2019)."], "quench_ps": 14.1, "partly_crystallised": false, "density_g_cm3": 5.04, "optical_permittivity_zz": 3.94, "gap_ev": {"r2scan": 3.252, "hse06": 4.146, "dielectric_dependent_pbe0": 4.908, "dielectric_dependent_pbe0_with_vibrations": 4.715}, "cations": {"Be": {"anions_around": 3.515, "median_bond_angstrom": 1.635}, "La": {"anions_around": 7.636, "median_bond_angstrom": 2.561}}, "largest_force_left_ev_angstrom": 0.043, "structure_from_learned_potential": {"lattice_angstrom": [[11.257, 0.0, 0.0], [0.0, 11.257, 0.0], [0.0, 0.0, 11.257]], "sites_fractional": [["O", 0.5242, 0.7791, 0.4255], ["O", 0.1698, 0.5877, 0.2414], ["La", 0.1213, 0.7256, 0.3842], ["O", 0.9831, 0.5435, 0.9495], ["Be", 0.5646, 0.8676, 0.74], ["Be", 0.4014, 0.7263, 0.4568], ["Be", 0.9634, 0.787, 0.5881], ["Be", 0.4183, 0.0266, 0.8823], ["O", 0.8759, 0.6928, 0.6398], ["La", 0.8151, 0.5077, 0.523], ["O", 0.9006, 0.4233, 0.7083], ["Be", 0.0619, 0.8314, 0.9127], ["La", 0.066, 0.9551, 0.1457], ["O", 0.8018, 0.6703, 0.0845], ["Be", 0.9214, 0.9444, 0.3922], ["La", 0.7536, 0.8852, 0.1662], ["Be", 0.3758, 0.1757, 0.4647], ["O", 0.9984, 0.7717, 0.0133], ["O", 0.316, 0.1412, 0.585], ["Be", 0.6509, 0.0869, 0.9649], ["O", 0.2321, 0.5495, 0.6651], ["Be", 0.5116, 0.6645, 0.8698], ["La", 0.7625, 0.467, 0.8494], ["Be", 0.7598, 0.7026, 0.7271], ["O", 0.094, 0.7365, 0.5898], ["O", 0.7941, 0.0104, 0.3683], ["Be", 0.6345, 0.3079, 0.0205], ["La", 0.4971, 0.4903, 0.6294], ["O", 0.3475, 0.3473, 0.7218], ["O", 0.6799, 0.3335, 0.5746], ["O", 0.1855, 0.453, 0.8714], ["O", 0.9359, 0.8274, 0.2923], ["O", 0.5921, 0.3334, 0.8788], ["Be", 0.6862, 0.0861, 0.3298], ["O", 0.2366, 0.8322, 0.1466], ["O", 0.7965, 0.431, 0.3105], ["O", 0.4571, 0.8186, 0.0662], ["O", 0.9594, 0.369, 0.4875], ["O", 0.126, 0.1609, 0.1935], ["Be", 0.1906, 0.2726, 0.1137], ["Be", 0.2238, 0.2053, 0.3059], ["Be", 0.9903, 0.3084, 0.7294], ["La", 0.397, 0.4092, 0.9431], ["La", 0.1275, 0.0323, 0.5439], ["N", 0.9289, 0.9167, 0.5432], ["O", 0.5419, 0.0096, 0.9302], ["La", 0.0243, 0.4284, 0.2893], ["O", 0.5888, 0.6314, 0.9821], ["Be", 0.5934, 0.7098, 0.3323], ["N", 0.4584, 0.2891, 0.5002], ["Be", 0.3392, 0.896, 0.0635], ["Be", 0.714, 0.7129, 0.9726], ["La", 0.5965, 0.1782, 0.7296], ["O", 0.1209, 0.2301, 0.4101], ["O", 0.2988, 0.823, 0.4564], ["O", 0.2982, 0.9747, 0.942], ["O", 0.6481, 0.1731, 0.0688], ["O", 0.8071, 0.6777, 0.8649], ["Be", 0.0648, 0.4102, 0.9484], ["Be", 0.3673, 0.2687, 0.6125], ["O", 0.3302, 0.1149, 0.3535], ["La", 0.6875, 0.5229, 0.1669], ["O", 0.2806, 0.3144, 0.2329], ["Be", 0.2248, 0.4252, 0.7308], ["O", 0.0045, 0.2975, 0.8752], ["O", 0.1201, 0.3442, 0.6649], ["O", 0.6772, 0.5853, 0.6849], ["O", 0.884, 0.0174, 0.088], ["O", 0.3671, 0.0311, 0.1327], ["La", 0.3536, 0.4984, 0.2841], ["O", 0.7484, 0.1176, 0.8709], ["O", 0.5875, 0.004, 0.2806], ["N", 0.6706, 0.225, 0.3544], ["Be", 0.784, 0.295, 0.3003], ["Be", 0.4761, 0.6773, 0.0909], ["O", 0.9442, 0.6142, 0.3821], ["O", 0.0853, 0.3706, 0.0847], ["Be", 0.3042, 0.0944, 0.0329], ["O", 0.9095, 0.2334, 0.2723], ["O", 0.4961, 0.7977, 0.8354], ["N", 0.2403, 0.9572, 0.707], ["O", 0.5261, 0.6518, 0.2296], ["La", 0.8651, 0.9869, 0.7688], ["Be", 0.253, 0.5319, 0.5315], ["Be", 0.0345, 0.1622, 0.3055], ["La", 0.1913, 0.1844, 0.8141], ["Be", 0.9059, 0.6638, 0.9857], ["Be", 0.5474, 0.8674, 0.9614], ["Be", 0.8673, 0.7134, 0.333], ["O", 0.6981, 0.8352, 0.7141], ["O", 0.4364, 0.5755, 0.8037], ["O", 0.1697, 0.7681, 0.8548], ["La", 0.4881, 0.1983, 0.208], ["Be", 0.1988, 0.9275, 0.8404], ["O", 0.7296, 0.7179, 0.3402], ["O", 0.6842, 0.8478, 0.9846], ["Be", 0.0986, 0.3508, 0.5162], ["O", 0.4032, 0.1169, 0.7857], ["N", 0.2756, 0.2249, 0.9988], ["La", 0.8958, 0.2159, 0.0434], ["La", 0.6886, 0.8925, 0.5167], ["O", 0.0295, 0.0257, 0.3484], ["Be", 0.6, 0.2838, 0.4686], ["La", 0.0395, 0.5853, 0.74], ["O", 0.535, 0.3758, 0.1108], ["O", 0.7301, 0.0701, 0.6241], ["La", 0.8542, 0.1854, 0.5095], ["La", 0.3046, 0.7621, 0.6875], ["O", 0.1724, 0.4594, 0.4522], ["O", 0.3686, 0.5804, 0.077], ["Be", 0.3681, 0.0287, 0.6762], ["La", 0.3997, 0.9167, 0.2962], ["La", 0.1753, 0.6358, 0.0395], ["O", 0.9794, 0.1589, 0.6798], ["O", 0.4942, 0.9483, 0.6504], ["O", 0.763, 0.3741, 0.0375], ["O", 0.0648, 0.9652, 0.8855], ["N", 0.3745, 0.5931, 0.4828]]}, "structure_after_r2scan": {"lattice_angstrom": [[11.064, 0.01, 0.052], [0.01, 11.241, -0.21], [0.052, -0.21, 11.527]], "sites_fractional": [["O", 0.5185, 0.7958, 0.4204], ["O", 0.1694, 0.5854, 0.2404], ["La", 0.1223, 0.715, 0.3954], ["O", 0.9861, 0.5452, 0.9434], ["Be", 0.5684, 0.8615, 0.7472], ["Be", 0.3917, 0.7507, 0.4543], ["Be", 0.9719, 0.7797, 0.5932], ["Be", 0.4217, 0.0245, 0.8783], ["O", 0.8821, 0.691, 0.648], ["La", 0.8095, 0.507, 0.5289], ["O", 0.8983, 0.4206, 0.7102], ["Be", 0.0597, 0.8357, 0.9177], ["La", 0.066, 0.9557, 0.1551], ["O", 0.8034, 0.6667, 0.0817], ["Be", 0.9222, 0.938, 0.3946], ["La", 0.7566, 0.8816, 0.1683], ["Be", 0.3753, 0.1775, 0.4553], ["O", 0.9962, 0.7759, 0.0148], ["O", 0.3366, 0.1309, 0.5785], ["Be", 0.6563, 0.0848, 0.9633], ["O", 0.2506, 0.5404, 0.665], ["Be", 0.5143, 0.6596, 0.8734], ["La", 0.7652, 0.4678, 0.8557], ["Be", 0.7625, 0.7025, 0.7327], ["O", 0.1042, 0.7256, 0.5979], ["O", 0.786, 0.9991, 0.3782], ["Be", 0.6374, 0.3107, 0.0256], ["La", 0.4897, 0.4939, 0.6294], ["O", 0.3572, 0.3368, 0.7207], ["O", 0.6669, 0.3354, 0.5798], ["O", 0.1893, 0.4477, 0.867], ["O", 0.9398, 0.8238, 0.2942], ["O", 0.5953, 0.3319, 0.8881], ["Be", 0.6818, 0.0777, 0.3339], ["O", 0.2338, 0.8319, 0.1317], ["O", 0.7811, 0.4298, 0.318], ["O", 0.4546, 0.8203, 0.0615], ["O", 0.9548, 0.3693, 0.491], ["O", 0.1189, 0.1647, 0.1938], ["Be", 0.188, 0.2753, 0.1114], ["Be", 0.2218, 0.2097, 0.3019], ["Be", 0.9898, 0.3058, 0.7272], ["La", 0.3986, 0.4095, 0.9464], ["La", 0.1477, 0.0209, 0.5275], ["N", 0.9417, 0.904, 0.5363], ["O", 0.5454, 0.0072, 0.9273], ["La", 0.0227, 0.4245, 0.2942], ["O", 0.5881, 0.6298, 0.985], ["Be", 0.5898, 0.7195, 0.332], ["N", 0.445, 0.3016, 0.4881], ["Be", 0.3356, 0.8978, 0.0528], ["Be", 0.7132, 0.7111, 0.9761], ["La", 0.6003, 0.1834, 0.7366], ["O", 0.1204, 0.2381, 0.4062], ["O", 0.2879, 0.8497, 0.4448], ["O", 0.3006, 0.9737, 0.935], ["O", 0.6514, 0.1756, 0.0656], ["O", 0.8067, 0.6768, 0.8674], ["Be", 0.0654, 0.4078, 0.9449], ["Be", 0.3713, 0.2659, 0.6054], ["O", 0.3254, 0.1157, 0.3469], ["La", 0.6901, 0.527, 0.1719], ["O", 0.276, 0.3186, 0.23], ["Be", 0.2341, 0.4188, 0.7288], ["O", 0.0024, 0.296, 0.8716], ["O", 0.1234, 0.3446, 0.6615], ["O", 0.674, 0.589, 0.6867], ["O", 0.8839, 0.0211, 0.1003], ["O", 0.3593, 0.0332, 0.1266], ["La", 0.3555, 0.5023, 0.2808], ["O", 0.7551, 0.115, 0.8709], ["O", 0.5883, 0.0036, 0.2636], ["N", 0.6661, 0.2173, 0.3628], ["Be", 0.7756, 0.2932, 0.3077], ["Be", 0.4769, 0.6793, 0.0876], ["O", 0.9389, 0.6113, 0.3848], ["O", 0.0814, 0.3725, 0.081], ["Be", 0.3017, 0.0943, 0.0272], ["O", 0.9037, 0.2356, 0.2768], ["O", 0.5007, 0.7912, 0.8394], ["N", 0.235, 0.9613, 0.7067], ["O", 0.5242, 0.6676, 0.2257], ["La", 0.8781, 0.9927, 0.7595], ["Be", 0.2516, 0.5396, 0.5315], ["Be", 0.0292, 0.1657, 0.3065], ["La", 0.1941, 0.1833, 0.8087], ["Be", 0.9068, 0.666, 0.9819], ["Be", 0.549, 0.8668, 0.9624], ["Be", 0.8669, 0.7136, 0.3372], ["O", 0.705, 0.8367, 0.7205], ["O", 0.4401, 0.5662, 0.8106], ["O", 0.1684, 0.7723, 0.8544], ["La", 0.4907, 0.1974, 0.2066], ["Be", 0.1947, 0.9286, 0.8394], ["O", 0.7272, 0.7167, 0.3439], ["O", 0.6847, 0.8461, 0.9916], ["Be", 0.0976, 0.3536, 0.5153], ["O", 0.4088, 0.1104, 0.7827], ["N", 0.2717, 0.2243, 0.9959], ["La", 0.8983, 0.2151, 0.0452], ["La", 0.6894, 0.884, 0.5259], ["O", 0.0201, 0.0343, 0.3541], ["Be", 0.5914, 0.2843, 0.4709], ["La", 0.0469, 0.5783, 0.7408], ["O", 0.5352, 0.3784, 0.1181], ["O", 0.73, 0.0698, 0.6232], ["La", 0.8572, 0.1787, 0.5044], ["La", 0.3094, 0.7638, 0.6922], ["O", 0.1643, 0.4689, 0.456], ["O", 0.368, 0.5811, 0.0781], ["Be", 0.3725, 0.0223, 0.6749], ["La", 0.4017, 0.9106, 0.2755], ["La", 0.1712, 0.6374, 0.0437], ["O", 0.9801, 0.1602, 0.6753], ["O", 0.4892, 0.9261, 0.6563], ["O", 0.7672, 0.3783, 0.0404], ["O", 0.0621, 0.9692, 0.8907], ["N", 0.36, 0.618, 0.4786]]}, "run_times": ["r²SCAN and HSE06 on the channel's crystal in our DFT code (4 atoms): 11 s on 16 vCPUs (Intel Xeon).", "melt, quench and vibrations of the glass with PET-MAD, 6 runs (118 atoms): 1,017 to 1,913 s each on 4 vCPUs (AMD EPYC, Intel Xeon).", "r²SCAN relaxation of the glass in our DFT code, 6 runs (118 atoms): 192 to 790 s each on 16 vCPUs (AMD EPYC, Intel Xeon).", "levels of the glass in our DFT code, once with HSE06 and twice with dielectric-dependent PBE0, 6 runs (118 atoms): 216 to 395 s each on 16 vCPUs (AMD EPYC, Intel Xeon).", "melt and quench of the insulator on the channel with PET-MAD, 10 runs (301 atoms): 750 to 2,170 s each on 16 vCPUs (AMD EPYC, Intel Xeon).", "r²SCAN relaxation of the stack in our DFT code, 10 runs (391 atoms): 477 to 1,384 s each on 16 vCPUs (AMD EPYC, Intel Xeon)."]}